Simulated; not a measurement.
{"formula": "LaCe2YP4", "space_group": "P2/m", "property": "band gap", "method": {"name": "HSE06, without phonons or spin–orbit coupling", "program": "dft", "known_error": "In our tests HSE06 closed several narrow gaps, of up to 0.3 eV, and an optical one of 0.75 eV. A zero can also be false where the real crystal has a lower symmetry."}, "notes": ["The run keeps the crystal's symmetry, so it could miss a gap that needs orbitals or charges to order.", "The remaining notes are on the crystal's structure and ground state.", "r²SCAN leaves the 4f electron of trivalent Ce at the Fermi level, which can make an insulator a metal. A partly filled 4f shell has several states in r²SCAN, and a calculation can end in one that is up to 0.1 eV per atom above the lowest.", "r²SCAN can give a metal moments that are too large, or that the real one lacks, and can choose the wrong order."], "caution": "The crystal's structure or ground state is in some doubt; see the notes after the results.", "structure": {"cell": {"a": 7.219, "b": 4.171, "c": 7.226, "beta": 109.45}, "sites": [["La", "1a", 0, 0, 0], ["Ce", "1e", 0.5, 0.5, 0], ["Ce", "1g", 0.5, 0, 0.5], ["Y", "1f", 0, 0.5, 0.5], ["P", "2m", 0.2471, 0, 0.742], ["P", "2n", 0.2524, 0.5, 0.2582]], "relaxed_in": "r²SCAN", "starting_structure": "a calculated one from the Alexandria database"}, "values": {"band_gap_eV": 0.0}, "ground_state": {"method": "r²SCAN", "program": "dft", "energy_above_hull_meV_per_atom": 13, "band_gap_eV": 0.0, "magnetic_order": "ferromagnetic", "kind_of_order_is_decided_in_this_method": false}, "notes_on_the_results": {"notes": ["Neither spin has a gap at the Fermi level in HSE06.", "The remaining notes are on the crystal's structure and ground state.", "The magnetic order is undecided, since the lowest states are too close to rank with confidence."]}, "run_times": {"this_property": ["HSE06 single point with band energies (8 atoms, 80 k-points, bands at 9 k-points, spin-polarised): 32 min on 16 vCPUs (Intel Xeon).", "PBEsol+U single point, 2 runs (8 atoms, 12 k-points, spin-polarised): 40 to 75 s each on 4 vCPUs (Intel Xeon).", "PBEsol+U search for the lowest filling of the orbitals (8 atoms, 12 k-points, spin-polarised, light settings): 55 s on 4 vCPUs (Intel Xeon).", "HSE06 single point with band energies, with its SCF unconverged, 2 runs (8 atoms, 80 k-points, bands at 9 k-points, spin-polarised): 2.3 to 3.9 min each on 16 vCPUs (Intel Xeon).", "Together these used 10 vCPU-hours."]}}